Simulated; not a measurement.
{"property": "XPS core-level shifts at a defect", "host": "wurtzite AlN", "formula": "AlN", "space_group": "P6_3mc", "defect": "C on a site of N next to Ti on a site of Al", "symbol": "C_N–Ti_Al(0)", "charge": 0, "series": ["Core-level shifts of C in wurtzite AlN", "Core-level shifts of Ti in wurtzite AlN", "Core-level shifts of the host's atoms around a guest on a site of N next to Ti on a site of Al in wurtzite AlN"], "method": "Every value is calculated by DFT, and not measured, in the plane-wave PAW program VASP 6.6.1. The cell has 160 sites, on a lattice from r²SCAN in our DFT code, with one mean-value k-point, a cutoff of 410 eV and the PAW files Al_GW, C, N and Ti_sv. The start is the lowest state of this charge in an earlier search of many sites, shapes and spins, in r²SCAN and HSE06. Its relaxation is in the meta-GGA r²SCAN, as a closed shell. That state's bonds, charges and core levels are used to choose at most three atoms, within 5.5 Å of the defect. On that structure, r²SCAN, the screened hybrid HSE06 and the GGA PBEsol give each one's binding energy as the difference of two total energies (ΔSCF), without and with a whole core hole. Its electron leaves the cell, the valence electrons relax, and the atoms and the other core electrons are held. The hole has no spin, and there is no spin–orbit coupling. Such an energy holds a constant of the PAW file, so only its shift is given, from a reference in the same supercell. Our own code aligns each cell with the perfect one by its far atoms' core levels, and takes out the potential of a charged defect's images, as Kumagai and Oba's point charges (Phys. Rev. B 89, 195205) in the crystal's calculated static permittivity. Bader charges are from critic2, with the smooth valence density summed in the whole density's basins, so they can differ from all-electron ones. The warm-ups start from neutral atoms' density, which in a charged cell draws a harmless warning from VASP's mixer (BRMIX).", "definitions": "A positive shift is to a higher binding energy. It's that between two peaks of one sample, with one Fermi level, in the limit of few defects. A defect that moves the Fermi level also moves all the peaks together, which isn't counted. A charged defect's own potential is counted, with no screening by free carriers or by a nearby defect of the other sign. The initial-state part is from the Kohn–Sham core level in the ground state, and the screening part is the rest, which is negative where the electrons screen the hole better than at the reference. The final state is the one that an SCF with a closed shell reached, and there are no satellites, widths or intensities. Few atoms lie beside a dilute defect, so a shift doesn't show that its peak could be seen. A small v is a vacancy.", "lab_check": "This method missed its lab check, whose mark was a mean miss of 25%. On 36 shifts of a host's atom with one or two known bonds changed, r²SCAN's mean miss was 0.63 eV, or 56% of the measured shifts' mean size (59% in HSE06 and 52% in PBEsol). Of the 34 that were measured at 0.3 eV or more, it gave 33 the right sign and 1 almost no shift, but it gave the smaller shift of Si–H in silicon the wrong sign. All are lines of O, C, Si, Ge or As, so no metal's line was checked, and none was measured at a lone defect in a bulk crystal. They are of the same bond at a surface, at an interface or in a film, where its strain, screening and charge differ. Our shift was too large in 13 of the 14 where our defect was charged (mostly O–H), and too small in 15 of the 22 where it was neutral. On 6 shifts between two forms of a guest, mostly in heavily doped or implanted samples, r²SCAN's mean miss was 2.55 eV (89%), with every sign right. Most of that miss is from two shifts in SiO₂ between forms of opposite charge, which it made about 2.5 times too large.", "known_error": "In our tests in r²SCAN, a cell about twice as large moved 35 shifts at 16 charged defects by a mean 0.02 eV (1.5% of their mean size) and at most 0.08, and 12 shifts at 6 neutral ones by a mean 0.04 eV (6%) and at most 0.15, at a deep defect in silicon. A cutoff of 600 eV with harder PAW files for the light elements moved 20 shifts by a mean 0.01 eV (0.7%). Like atoms' core levels in the perfect cells differ by up to 0.04 eV, and mostly by under 0.01, so a shift of under 0.1 eV means little. Searching 61 defects again, with three times the random moves, found a lower state at 7 of their 183 stable charges (4%).", "notes": ["In our tests on a few gas molecules, the frozen core of this PAW file for Al put two Al 2p shifts a mean 0.15 eV (12%) off all-electron ΔSCF's in PySCF."], "lines": [{"line": "C 1s", "atom": "C1", "which": "the defect's own C", "neighbours_in_r²SCAN": "1 Ti at 1.90 Å and 3 Al at 1.94 Å", "Bader_charge_in_r²SCAN_e": -2.47, "against": "the line of C_N(-1) in the same crystal", "shift_eV": {"r²SCAN": 1.27, "HSE06": 1.29, "PBEsol": 1.22}, "agreement_between_methods": "The three methods agree on the sign. They span 0.07 eV, or 6% of their mean size.", "parts_in_r²SCAN_eV": {"initial_state": 1.45, "screening": -0.18}, "alignment_and_images_included_in_r²SCAN_eV": 0.45, "reference_sites_in_r²SCAN": [{"neighbours": "4 Al at 1.89 to 1.91 Å", "Bader_charge_e": -2.94}]}, {"line": "Ti 2p", "atom": "Ti2", "which": "the defect's own Ti", "neighbours_in_r²SCAN": "1 C at 1.90 Å and 3 N at 1.96 Å", "Bader_charge_in_r²SCAN_e": 1.89, "against": "the line of Ti_Al(+1) in the same crystal", "shift_eV": {"r²SCAN": -1.53, "HSE06": -1.64, "PBEsol": -1.43}, "agreement_between_methods": "The three methods agree on the sign. They span 0.21 eV, or 14% of their mean size.", "parts_in_r²SCAN_eV": {"initial_state": -1.47, "screening": -0.06}, "alignment_and_images_included_in_r²SCAN_eV": -0.41, "reference_sites_in_r²SCAN": [{"neighbours": "4 N at 1.92 to 1.93 Å", "Bader_charge_e": 2.0}]}, {"line": "Al 2p", "atom": "Al4", "which": "the Al whose bonds the defect changes most, or one of several such, which is on or near a site of its own, 1.9 Å from the nearest part of the defect", "neighbours_in_r²SCAN": "3 N at 1.90 to 1.91 Å and 1 C at 1.94 Å", "Bader_charge_in_r²SCAN_e": 2.37, "against": "the line of Al in the perfect crystal", "shift_eV": {"r²SCAN": -0.5, "HSE06": -0.49, "PBEsol": -0.45}, "agreement_between_methods": "The three methods agree on the sign. They span 0.05 eV, or 10% of their mean size.", "parts_in_r²SCAN_eV": {"initial_state": -0.32, "screening": -0.18}, "alignment_and_images_included_in_r²SCAN_eV": 0.03, "reference_sites_in_r²SCAN": [{"neighbours": "4 N at 1.89 to 1.90 Å", "Bader_charge_e": 2.4}]}], "structure_in_r²SCAN": {"shape": "One C lies on a 4-fold site of N, with 1 Ti at 1.90 Å and 3 Al at 1.94 Å. One Ti lies on a 4-fold site of Al, with 1 C at 1.90 Å and 3 N at 1.96 Å. Those two atoms are 1.90 Å apart.", "largest_force_eV_per_Å": 0.01, "triplet_above_the_closed_shell_at_this_structure_and_k_point_eV": 3.52, "nearest_and_most_shifted_atoms": {"columns": "atom, x, y and z (Å from the defect's middle), Bader charge (e), and initial-state shift (eV; Al 2p, C 1s, N 1s and Ti 2p) from its own site in the perfect crystal, or for one of the defect's own atoms from its reference", "rows": ["C1 0.000 0.000 0.951 -2.47 +1.45", "Ti2 0.000 0.000 -0.950 +1.89 -1.47", "Al3 1.582 0.915 1.587 +2.37 -0.32", "Al4 -1.581 0.915 1.588 +2.37 -0.32", "Al5 0.000 -1.828 1.587 +2.37 -0.31", "N6 -1.620 0.937 -1.518 -2.18 +0.26", "N7 1.621 0.936 -1.518 -2.18 +0.26", "N8 0.001 -1.873 -1.517 -2.18 +0.27", "N9 0.001 0.000 -3.957 -2.40 +0.23", "Al10 0.001 -1.816 -3.417 +2.40 +0.12", "Al11 -1.572 0.909 -3.419 +2.40 +0.11", "Al12 1.573 0.909 -3.419 +2.40 +0.11", "Al13 0.000 0.000 4.040 +2.40 +0.00", "N14 1.570 0.907 3.496 -2.40 -0.10", "N15 -1.569 0.908 3.497 -2.40 -0.10", "N16 0.000 -1.814 3.496 -2.40 -0.09"]}, "references": {"C_N(-1)": "One C lies on a 4-fold site of N, with 4 Al at 1.89 to 1.91 Å.", "Ti_Al(+1)": "One Ti lies on a 4-fold site of Al, with 4 N at 1.92 to 1.93 Å."}, "primitive_cell_Å": ["3.1071 0.0000 0.0000", "-1.5536 2.6908 0.0000", "0.0000 0.0000 4.9789"], "supercell_matrix": [[-4, 0, 0], [1, -2, 2], [2, 5, 0]], "nearest_image_Å": 12.4}, "run_times": ["r²SCAN relaxation in VASP, with core levels and a triplet's single point, 3 runs (160 atoms): 406 to 517 s each on 16 vCPUs (AMD EPYC, Intel Xeon).", "r²SCAN relaxation of the perfect cell in VASP, with core levels (160 atoms): 205 s on 16 vCPUs (AMD EPYC).", "r²SCAN single point in VASP, and its Bader charges in critic2, 4 runs (160 atoms): 185 to 312 s each on 16 vCPUs (AMD EPYC, Intel Xeon).", "r²SCAN single points without a core hole and with each, in VASP, from a semilocal warm-up, 5 runs (160 atoms): 252 to 1,156 s each on 16 vCPUs (AMD EPYC).", "HSE06 single point without a core hole, in VASP, from a semilocal warm-up, 4 runs (160 atoms): 538 to 636 s each on 16 vCPUs (AMD EPYC, Intel Xeon).", "HSE06 single point with a core hole, in VASP, from a semilocal warm-up, 7 runs (160 atoms): 383 to 1,475 s each on 16 vCPUs (AMD EPYC, Intel Xeon).", "PBEsol single points without a core hole and with each, in VASP, from a semilocal warm-up, 5 runs (160 atoms): 89 to 370 s each on 16 vCPUs (AMD EPYC, Intel Xeon).", "PBEsol single point without a core hole, in VASP, from a semilocal warm-up (160 atoms): 59 s on 16 vCPUs (Intel Xeon)."]}